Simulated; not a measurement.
{"formula": "Ba2SrIrO6", "space_group": "C2/m", "property": "shifts of the vibrations at Γ with pressure", "method": {"name": "harmonic modes at Γ, from force constants by displacements in r²SCAN, in cells with 2% less and more volume, with the shape and atoms relaxed, in the same magnetic order", "program": "The DFT code, with our own scripts for the modes and their slopes", "known_error": "We haven't tested a magnet's slopes against measurement, but in 14 insulators without moments, half of 62 measured slopes, all under 10 cm⁻¹ per GPa, were met within 0.4."}, "notes": ["A Grüneisen parameter is −d ln ν/d ln V, and a slope is that times the frequency over the bulk modulus, both at zero pressure and 0 K.", "In our tests, two codes' Grüneisen parameters differed by up to 0.15 for lines above 170 cm⁻¹, and mostly by up to 0.4 for those from 90 to 150, and none under 90 was compared. For a line near 90 cm⁻¹ that pressure softens fast, they were −5.9 and −4.4.", "Polar modes are taken at their transverse frequencies.", "The cell's angles change too, so the axes' changes needn't add up to the volume's.", "The values leave out spin–orbit coupling.", "The remaining notes are on the crystal's structure and ground state.", "The magnetic orders were compared without spin–orbit coupling, which is strong on Ir, and can change which is lowest.", "r²SCAN can choose the wrong magnetic order, or give one to a crystal that really has none."], "caution": "Some of these results are doubtful; see the notes after them.", "structure": {"cell": {"a": 10.417, "b": 6.01, "c": 6.116, "beta": 125.07}, "sites": [["Ba", "4i", 0.247, 0, 0.7421], ["Sr", "2a", 0, 0, 0], ["Ir", "2d", 0, 0.5, 0.5], ["O", "4i", 0.2787, 0, 0.2177], ["O", "8j", 0.0336, 0.2737, 0.3139]], "relaxed_in": "r²SCAN", "starting_structure": "a measured one from the Crystallography Open Database"}, "values": {"highest_mode_slope_cm-1_per_GPa": 7.2, "highest_mode_gruneisen_parameter": 1.07, "least_gruneisen_parameter_of_modes_from_50_cm-1": 0.23, "modes": [{"frequency_cm-1": 54, "symmetry": "Bg", "allowed_in": "Raman", "gruneisen_parameter": 1.4, "slope_cm-1_per_GPa": 0.7, "kinetic_energy_and_motion": "O 97%; turns IrO₆ groups"}, {"frequency_cm-1": 64, "symmetry": "Bg", "allowed_in": "Raman", "gruneisen_parameter": 2.8, "slope_cm-1_per_GPa": 1.6, "kinetic_energy_and_motion": "O 83%, Ba 17%; turns IrO₆ groups"}, {"frequency_cm-1": 93, "symmetry": "Au", "allowed_in": "infrared", "gruneisen_parameter": 3.8, "slope_cm-1_per_GPa": 3.1, "kinetic_energy_and_motion": "Ba 56%, Ir 24%, O 16%"}, {"frequency_cm-1": 95, "symmetry": "Ag", "allowed_in": "Raman", "gruneisen_parameter": 2.4, "slope_cm-1_per_GPa": 2.0, "kinetic_energy_and_motion": "Ba 99%"}, {"frequency_cm-1": 97, "symmetry": "Bu", "allowed_in": "infrared", "gruneisen_parameter": 3.2, "slope_cm-1_per_GPa": 2.8, "kinetic_energy_and_motion": "Ba 57%, Ir 24%"}, {"frequency_cm-1": 98, "symmetry": "Bg", "allowed_in": "Raman", "gruneisen_parameter": 2.0, "slope_cm-1_per_GPa": 1.8, "kinetic_energy_and_motion": "Ba 80%, O 20%"}, {"frequency_cm-1": 102, "symmetry": "Ag", "allowed_in": "Raman", "gruneisen_parameter": 2.4, "slope_cm-1_per_GPa": 2.1, "kinetic_energy_and_motion": "Ba 97%"}, {"frequency_cm-1": 109, "symmetry": "Bu", "allowed_in": "infrared", "gruneisen_parameter": 3.0, "slope_cm-1_per_GPa": 2.9, "kinetic_energy_and_motion": "Ba 57%, Ir 26%"}, {"frequency_cm-1": 154, "symmetry": "Ag", "allowed_in": "Raman", "gruneisen_parameter": 2.1, "slope_cm-1_per_GPa": 2.9, "kinetic_energy_and_motion": "O 96%; turns IrO₆ groups"}, {"frequency_cm-1": 184, "symmetry": "Au", "allowed_in": "infrared", "gruneisen_parameter": 1.34, "slope_cm-1_per_GPa": 2.2, "kinetic_energy_and_motion": "Sr 78%"}, {"frequency_cm-1": 185, "symmetry": "Bu", "allowed_in": "infrared", "gruneisen_parameter": 1.78, "slope_cm-1_per_GPa": 2.9, "kinetic_energy_and_motion": "Sr 79%"}, {"frequency_cm-1": 193, "symmetry": "Bu", "allowed_in": "infrared", "gruneisen_parameter": 1.82, "slope_cm-1_per_GPa": 3.1, "kinetic_energy_and_motion": "Sr 79%"}, {"frequency_cm-1": 235, "symmetry": "Au", "allowed_in": "infrared", "gruneisen_parameter": 0.31, "slope_cm-1_per_GPa": 0.6, "kinetic_energy_and_motion": "O 99%; bends IrO₆ groups"}, {"frequency_cm-1": 258, "symmetry": "Au", "allowed_in": "infrared", "gruneisen_parameter": 0.7, "slope_cm-1_per_GPa": 1.6, "kinetic_energy_and_motion": "O 97%; bends IrO₆ groups"}, {"frequency_cm-1": 280, "symmetry": "Bu", "allowed_in": "infrared", "gruneisen_parameter": 1.0, "slope_cm-1_per_GPa": 2.5, "kinetic_energy_and_motion": "O 97%; bends IrO₆ groups"}, {"frequency_cm-1": 323, "symmetry": "Au", "allowed_in": "infrared", "gruneisen_parameter": 0.23, "slope_cm-1_per_GPa": 0.7, "kinetic_energy_and_motion": "O 66%, Ir 33%; bends IrO₆ groups"}, {"frequency_cm-1": 332, "symmetry": "Bu", "allowed_in": "infrared", "gruneisen_parameter": 0.36, "slope_cm-1_per_GPa": 1.1, "kinetic_energy_and_motion": "O 68%, Ir 30%; bends IrO₆ groups"}, {"frequency_cm-1": 340, "symmetry": "Bu", "allowed_in": "infrared", "gruneisen_parameter": 0.56, "slope_cm-1_per_GPa": 1.7, "kinetic_energy_and_motion": "O 71%, Ir 27%; bends IrO₆ groups"}, {"frequency_cm-1": 355, "symmetry": "Bg", "allowed_in": "Raman", "gruneisen_parameter": 0.32, "slope_cm-1_per_GPa": 1.0, "kinetic_energy_and_motion": "O 100%; bends IrO₆ groups"}, {"frequency_cm-1": 361, "symmetry": "Ag", "allowed_in": "Raman", "gruneisen_parameter": 0.41, "slope_cm-1_per_GPa": 1.3, "kinetic_energy_and_motion": "O 100%; bends IrO₆ groups"}, {"frequency_cm-1": 372, "symmetry": "Ag", "allowed_in": "Raman", "gruneisen_parameter": 0.58, "slope_cm-1_per_GPa": 1.9, "kinetic_energy_and_motion": "O 100%; bends IrO₆ groups"}, {"frequency_cm-1": 568, "symmetry": "Bg", "allowed_in": "Raman", "gruneisen_parameter": 1.76, "slope_cm-1_per_GPa": 8.9, "kinetic_energy_and_motion": "O 100%; stretches Ir–O antisymmetrically"}, {"frequency_cm-1": 572, "symmetry": "Ag", "allowed_in": "Raman", "gruneisen_parameter": 1.81, "slope_cm-1_per_GPa": 9.2, "kinetic_energy_and_motion": "O 100%; stretches Ir–O antisymmetrically"}, {"frequency_cm-1": 586, "symmetry": "Bu", "allowed_in": "infrared", "gruneisen_parameter": 1.54, "slope_cm-1_per_GPa": 8.0, "kinetic_energy_and_motion": "O 93%; stretches Ir–O antisymmetrically"}, {"frequency_cm-1": 587, "symmetry": "Au", "allowed_in": "infrared", "gruneisen_parameter": 1.45, "slope_cm-1_per_GPa": 7.5, "kinetic_energy_and_motion": "O 93%; stretches Ir–O antisymmetrically"}, {"frequency_cm-1": 596, "symmetry": "Bu", "allowed_in": "infrared", "gruneisen_parameter": 1.46, "slope_cm-1_per_GPa": 7.7, "kinetic_energy_and_motion": "O 93%; stretches Ir–O antisymmetrically"}, {"frequency_cm-1": 755, "symmetry": "Ag", "allowed_in": "Raman", "gruneisen_parameter": 1.07, "slope_cm-1_per_GPa": 7.2, "kinetic_energy_and_motion": "O 100%; stretches Ir–O symmetrically"}], "bulk_modulus_GPa": 113, "percent_change_of_axes_for_1_percent_of_volume": {"a": 0.32, "b": 0.35, "c": 0.29}}, "ground_state": {"method": "r²SCAN", "program": "dft", "energy_above_hull_meV_per_atom": 0, "magnetic_order": "antiferromagnetic"}, "notes_on_the_results": {"notes": ["In its harmonic spectrum, by frozen waves, a mode at Γ or on the zone's boundary is too soft, beside the calculation's noise, to be sure of its frequency or that it's real.", "The remaining notes are on the crystal's structure and ground state.", "The crystal's relaxation began in space group R-3m with 10 atoms in the primitive cell, and didn't keep that symmetry.", "Without a U, the gap in r²SCAN of a compound with moments on an open d shell can be several times too narrow."]}, "run_times": {"this_property": ["r²SCAN relaxation in a fixed cell, 7 runs (20 atoms, 108 k-points, spin-polarised): from 14 s (1 step) to 45 s (3 steps) on 16 vCPUs, summing to 3.1 min.", "r²SCAN finite-difference Γ-point phonons with their ground state, 4 runs (20 atoms, spin-polarised): from 4.3 min (72 k-points) to 14 min (280 k-points) on 16 vCPUs (AMD EPYC), summing to 44 min.", "Together these used 13 vCPU-hours."]}}